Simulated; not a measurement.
{"formula": "YFe2O4", "space_group": "C2/m", "property": "Bader charges", "method": {"name": "r²SCAN+U (U = 2.5 eV on Fe), with Bader's analysis of the density", "program": "our DFT code", "known_error": "In our tests on over 100 crystals, our DFT code's and VASP's mean charges of an element differed by 0.01 e in the median, and by about 0.3 e at most, in perchlorates, where our DFT code's match a calculation with all the electrons."}, "notes": ["Sites are numbered by element in the order of the structure's list, and are given only where an element's atoms differ by 0.05 e or more.", "A Bader charge is not an oxidation state: in a salt it's usually smaller, and in an alloy it also counts how the atoms share the space.", "Our own script averages the atoms' charges, and gives any maximum of the density on a bond between two like atoms of a non-metal or metalloid to those atoms.", "Electrons between the atoms, as in an electride, count as an atom's unless the density has a maximum there.", "The remaining notes are on the crystal's structure and ground state.", "A real form can lie above another if it is made at high pressure or temperature. DFT can also misrank two forms, as r²SCAN puts rutile above anatase, and hcp Co above bcc.", "r²SCAN+U can choose the wrong magnetic order, or give one to a crystal that really has none.", "With a U, an order of the d orbitals can distort a crystal far more than it really does."], "caution": "The crystal's structure or ground state is in some doubt; see the notes after the results.", "structure": {"cell": {"a": 6.093, "b": 3.51, "c": 8.499, "beta": 103.59}, "sites": [["Y", "2a", 0, 0, 0], ["Fe", "4i", 0.2144, 0, 0.6389], ["O", "4i", 0.129, 0, 0.3845], ["O", "4i", 0.2923, 0, 0.8749]], "relaxed_in": "r²SCAN+U (U = 2.5 eV on Fe)", "starting_structure": "a calculated one from the Materials Project"}, "values": {"mean_charges_e": {"Y": 2.24, "Fe": 1.66, "O": -1.39}, "charges_of_unlike_sites_e": {"O1": -1.35, "O2": -1.43}, "mean_basin_volumes_Å3": {"Y": 12.3, "Fe": 9.8, "O": 14.1}}, "ground_state": {"method": "r²SCAN+U", "program": "our DFT code", "energy_above_hull_meV_per_atom": 62, "magnetic_order": "antiferromagnetic"}, "notes_on_the_results": {"notes": ["The remaining notes are on the crystal's structure and ground state.", "The crystal's structure is within 0.1 Å of space group R-3m.", "The crystal's relaxation began in space group R-3m with 7 atoms in the primitive cell, and didn't keep that symmetry.", "Another structure of this formula, one from the Materials Project in space group P2_1/m, lies 27 meV per atom below the crystal.", "The lowest calculated mixture of competing phases rests on the fitted energy of Fe, with which that metal's compounds are usually off by 0.1 eV for each of its atoms, and seldom by over 0.3. Alloys and other metal-rich compounds of Fe are left out in r²SCAN+U, and one of them might lower the mixture.", "The crystal comes out as a metal with its U, which suits insulators: a U favours moments, and an order of charges or orbitals that would open a gap can be missed."]}, "run_times": {"this_property": ["Our DFT code, r²SCAN+U single point with Bader charges (14 atoms, 576 k-points, spin-polarised): 44 s on 16 vCPUs (AMD EPYC)."]}}